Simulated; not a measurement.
{"formula": "RbCeVO5", "space_group": "C2/c", "property": "Bader charges", "method": {"name": "r²SCAN, with Bader's analysis of the density", "program": "our DFT code", "known_error": "In our tests on over 100 crystals, our DFT code's and VASP's mean charges of an element differed by 0.01 e in the median, and by about 0.3 e at most, in perchlorates, where our DFT code's match a calculation with all the electrons."}, "notes": ["A Bader charge is not an oxidation state: in a salt it's usually smaller, and in an alloy it also counts how the atoms share the space.", "Our own script averages the atoms' charges, and gives any maximum of the density on a bond between two like atoms of a non-metal or metalloid to those atoms.", "The remaining notes are on the crystal's structure and ground state.", "In our tests on thirteen oxides of pentavalent V, the gap in r²SCAN was from 13% narrower than the measured one to 30% wider, and more often wider."], "values": {"mean_charges_e": {"Rb": 0.87, "Ce": 2.43, "V": 2.27, "O": -1.11}, "mean_basin_volumes_Å3": {"Rb": 25.4, "Ce": 16.4, "V": 7.8, "O": 17.8}}, "structure": {"cell": {"a": 7.532, "b": 10.091, "c": 7.979, "beta": 114.03}, "sites": [["Rb", "4e", 0, 0.3359, 0.25], ["Ce", "4a", 0, 0, 0], ["V", "4e", 0, 0.6884, 0.25], ["O", "4e", 0, 0.0635, 0.25], ["O", "8f", 0.0848, 0.2128, 0.6218], ["O", "8f", 0.1811, 0.413, 0.8912]], "relaxed_in": "r²SCAN", "starting_structure": "a calculated one from the Alexandria database"}, "ground_state": {"method": "r²SCAN", "program": "our DFT code", "energy_above_hull_meV_per_atom": 55, "magnetic_order": "none"}, "run_times": {"this_property": ["Our DFT code, r²SCAN single point with Bader charges (16 atoms, 150 k-points): 26 s on 16 vCPUs (Intel Xeon)."]}}